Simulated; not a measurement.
{"formula": "SrSnS3", "space_group": "Pnma", "property": "surface energy and band edges", "of": {"face": "(1 0 0)", "termination": "S, with Sr at 0.85 Å beneath it as cut"}, "method": {"name": "r²SCAN on a slab, with HSE06 for the band edges that are marked so", "program": "dft", "known_error": "In our tests on ten faces, ionisation energies were on average 0.4 eV off in HSE06 and 0.8 in r²SCAN, and up to 1.1 and 1.7 too low (MgO), and seven faces' affinities 0.3 and 0.4 eV off on average, and up to 0.9 and 1.2; the surface energy is untested."}, "notes": ["The band edges are the crystal's own, and leave out the face's states in the gap.", "The cut isn't flat, but goes round some atoms.", "The cut breaks 14.5 Sr–S (3.08 to 3.48 Å) and 3.6 Sn–S (2.60 Å) bonds per nm², for the two new faces together.", "The slab is bare and stoichiometric. A learned potential (PET-OMat) chose its cut and starting positions, from which r²SCAN relaxed it, with its middle held. A reconstruction may have been missed.", "The values leave out spin–orbit coupling.", "The remaining notes are on the crystal's structure and ground state.", "The gap in r²SCAN is typically 20 to 30% too narrow, by our tests."], "structure": {"cell": {"a": 8.336, "b": 3.888, "c": 14.179}, "sites": [["Sr", "4c", 0.0754, 0.25, 0.1769], ["Sn", "4c", 0.3278, 0.25, 0.9422], ["S", "4c", 0.2039, 0.25, 0.785], ["S", "4c", 0.3472, 0.25, 0.5047], ["S", "4c", 0.4737, 0.25, 0.1043]], "relaxed_in": "r²SCAN", "starting_structure": "a calculated one from the Materials Project", "slab": {"atoms": 60, "thickness_A": 25.0, "surface_cell": {"a": 3.89, "b": 14.18, "gamma": 90.0}}}, "values": {"surface_energy_J_per_m2": 0.52, "ionisation_energy_eV": 6.12, "electron_affinity_eV": 5.0, "ionisation_energy_hse06_eV": 6.44, "electron_affinity_hse06_eV": 4.83, "gap_at_face_eV": 0.55, "filled_surface_states_above_valence_top_eV": 0.46, "empty_surface_states_below_conduction_bottom_eV": 0.11, "tensile_surface_stress_averaged_over_directions_N_per_m": 0.8, "outer_atoms_move_out_from_slab_middle_A": {"S": 0.04}}, "ground_state": {"method": "r²SCAN", "program": "dft", "energy_above_hull_meV_per_atom": 4, "magnetic_order": "none"}, "run_times": {"this_property": ["The learned potential PET-OMat, first guess at the structure, which DFT may not use (20 atoms): 9 s on 4 vCPUs (AMD EPYC).", "The learned potential PET-OMat, screening and relaxations of candidate slabs, 3 runs (at most 128 atoms): from 48 s (1 face) to 9.0 min (14 faces) on 16 vCPUs, summing to 12 min.", "r²SCAN relaxation in a fixed cell, 6 runs (cell with vacuum): from 20 s (20 atoms, 10 k-points, 9 steps) to 60 s (60 atoms, 12 k-points, 5 steps) on 16 vCPUs (AMD EPYC), summing to 3.7 min.", "r²SCAN single point, 7 runs (cell with vacuum): from 14 s (20 atoms, 32 k-points) to 49 s (60 atoms, 16 k-points) on 16 vCPUs (AMD EPYC), summing to 3.8 min.", "r²SCAN single point, 5 runs: from 18 s (20 atoms, 10 k-points, cell with vacuum) to 36 s (20 atoms, 96 k-points) on 4 vCPUs (AMD EPYC), summing to 2.4 min.", "r²SCAN single point with band energies, 3 runs (cell with vacuum): from 53 s (40 atoms, 32 k-points, bands at 26 k-points) to 1.8 min (60 atoms, 16 k-points, bands at 21 k-points) on 16 vCPUs (AMD EPYC), summing to 4.3 min.", "r²SCAN single point with band energies, 2 runs (20 atoms, bands at 1 k-point): 15 s (24 k-points) and 19 s (32 k-points) on 4 vCPUs (AMD EPYC).", "HSE06 single point with band energies (20 atoms, 32 k-points, bands at 4 k-points): 30 s on 32 vCPUs (AMD EPYC).", "HSE06 single point, 3 runs (cell with vacuum): from 3.5 min (20 atoms, 10 k-points) to 21 min (40 atoms, 10 k-points) on 16 vCPUs (AMD EPYC), summing to 34 min.", "Together these used 16 vCPU-hours.", "These runs were for 3 cuts of its faces together."]}}